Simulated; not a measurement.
{"formula": "Sc2ZrRh5Ge2", "space_group": "P4/mbm", "property": "orbital make-up of the electronic states", "method": {"name": "r²SCAN, with Löwdin's projections of the states", "program": "our DFT code", "known_error": "In our tests on 61 crystals, our DFT code and VASP agreed within 0.05 eV on a centre and 1 point on a share nine times in ten, but another choice of orbitals often changes a share by 10 to 60% of itself, and typically moves a centre by 0.1 eV, or by 0.3 for an early metal's d and 0.7 for a metal's p."}, "notes": ["Our DFT code projects the states on free atoms' orbitals, made orthogonal by Löwdin's method, and our own script averages over energy, so counts and shares are approximate.", "A shell's centre is the mean energy of the middle 80% of its filled states, over all its element's atoms, and its marks are the means around their 10% and 90% points. Its count includes its share of the bonds, so a formally empty shell has one too.", "Energies are from the Fermi level, and states are counted down to −12 eV, or −17 for Sc 3d, Zr 4d, Ge 4s and Ge 4p. A shell may have gaps between its marks, so its centre is a mean and needn't be a level. Weight in a distant band can pull a mark far out, and the centre too.", "Densities of states are of both spins, and are converged to about 5%, except beside narrow peaks and in dips. Those at the Fermi level are averaged over about 0.1 eV, so beside a steep edge they take in its tail.", "The rest of the states lies in shells that aren't named, such as most elements' outer s, or in no orbital, as between the atoms. Most metals' empty p shells aren't projected on, so their neighbours' counts and shares take in part of that weight.", "The d shell of Sc is wide enough to take in part of the neighbours' states, so its weight in the filled states and at the Fermi level can be too high."], "values": {"filled_shells": {"Sc 3d": {"electrons_per_atom": 1.7, "centre_eV": -2.46, "lower_mark_eV": -5.7, "upper_mark_eV": -0.5}, "Zr 4d": {"electrons_per_atom": 2.8, "centre_eV": -2.73, "lower_mark_eV": -4.7, "upper_mark_eV": -0.8}, "Rh 4d": {"electrons_per_atom": 8.4, "centre_eV": -2.93, "lower_mark_eV": -4.9, "upper_mark_eV": -1.4}, "Ge 4s": {"electrons_per_atom": 1.4, "centre_eV": -9.98, "lower_mark_eV": -11.2, "upper_mark_eV": -3.9}, "Ge 4p": {"electrons_per_atom": 2.8, "centre_eV": -4.52, "lower_mark_eV": -6.1, "upper_mark_eV": -1.3}}, "states_at_the_fermi_level_per_eV_per_atom": 0.35, "mean_states_per_eV_per_atom_in_ranges_from_the_fermi_level": {"−1.5 to 0 eV": 0.59, "−0.3 to 0 eV": 0.3, "0 to 0.3 eV": 0.44, "0 to 1.5 eV": 0.74}, "shares_at_the_fermi_level_percent": {"Rh 4d": 37, "Sc 3d": 23, "Ge 4p": 12, "Zr 4d": 7, "Ge 4s": 2, "the rest": 19}, "states_at_the_fermi_level_per_eV_per_atom_of_its_element": {"Sc 3d": 0.4, "Zr 4d": 0.26, "Rh 4d": 0.26, "Ge 4s": 0.032, "Ge 4p": 0.22}}, "structure": {"cell": {"a": 9.483, "c": 3.618}, "sites": [["Sc", "4g", 0.1711, 0.6711, 0], ["Zr", "2a", 0, 0, 0], ["Rh", "2c", 0, 0.5, 0.5], ["Rh", "8j", 0.0699, 0.2086, 0.5], ["Ge", "4g", 0.3734, 0.8734, 0]], "relaxed_in": "r²SCAN", "starting_structure": "a calculated one from the Alexandria database"}, "ground_state": {"method": "r²SCAN", "program": "our DFT code", "energy_above_hull_meV_per_atom": 91, "magnetic_order": "none"}, "notes_on_the_results": {"notes": ["Within 1.5 eV of the Fermi level the density of states, per eV and atom and averaged over about 0.1 eV, is highest (1.13) at −1.40 eV. Within 1.5 eV of the Fermi level it is lowest (0.30) at −0.10 eV."]}, "run_times": {"this_property": ["Our DFT code, r²SCAN single point with density of states (20 atoms, 160 k-points, 882-point k-mesh for the density of states): 71 s on 16 vCPUs (Intel Xeon)."]}}